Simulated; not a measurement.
{"formula": "C6H6CdN4O4", "space_group": "P-1", "property": "infrared spectrum", "method": {"name": "r²SCAN+rVV10, from the harmonic vibrations at Γ and the Born charges, with the response to a field in r²SCAN", "program": "dft", "known_error": "In our tests of r²SCAN on 200 measured infrared and Raman lines of 41 crystals, half of the frequencies were within 1.6% and nine in ten within 7%, soft ones worst, but no intensity was compared with a measurement."}, "notes": ["By symmetry, the optical modes are 60Ag, seen in Raman spectra alone; and 63Au, seen in infrared spectra alone.", "Only a few kinds of bond are examined in naming a mode's motion, so it may also stretch others.", "The lines are at their harmonic, transverse frequencies. Stability away from Γ wasn't calculated. Intensities are areas, averaged over directions and for a mole of the formula as it's written. A relative one has the largest as 100, and is null where symmetry forbids the line. Only the main shares of the kinetic energy are given.", "Harmonic stretches of bonds to H lie several per cent above the real ones.", "The remaining notes are on the crystal's structure and ground state.", "r²SCAN makes azides too stable beside N₂. So an azide can seem stable though the real one would release energy by giving off N₂.", "The gap in r²SCAN+rVV10 is typically 20 to 30% too narrow, by our tests."], "caution": "Some of these results are doubtful; see the notes after them.", "structure": {"cell": {"a": 6.56, "b": 7.798, "c": 9.325, "alpha": 98.6, "beta": 99.16, "gamma": 106.94}, "sites": [["Cd", "1a", 0, 0, 0], ["Cd", "1c", 0, 0.5, 0], ["C", "2i", 0.1487, 0.3312, 0.2794], ["C", "2i", 0.1889, 0.2664, 0.5365], ["C", "2i", 0.2077, 0.3937, 0.4453], ["C", "2i", 0.2285, 0.3232, 0.6881], ["C", "2i", 0.2759, 0.5789, 0.512], ["C", "2i", 0.3111, 0.6313, 0.664], ["O", "2i", 0.0484, 0.1626, 0.2309], ["O", "2i", 0.2007, 0.4517, 0.2039], ["O", "2i", 0.3108, 0.5549, 0.8939], ["O", "2i", 0.3598, 0.1327, 0.988], ["N", "2i", 0.1185, 0.7968, 0.1213], ["N", "2i", 0.2917, 0.8626, 0.2057], ["N", "2i", 0.2828, 0.5035, 0.7492], ["N", "2i", 0.4596, 0.9285, 0.2864], ["H", "2i", 0.145, 0.1221, 0.4886], ["H", "2i", 0.2174, 0.234, 0.7665], ["H", "2i", 0.2997, 0.6833, 0.4459], ["H", "2i", 0.3589, 0.7719, 0.7231], ["H", "2i", 0.4022, 0.0816, 0.9007], ["H", "2i", 0.4697, 0.2549, 0.0296]], "relaxed_in": "r²SCAN+rVV10", "starting_structure": "a measured one from the Crystallography Open Database"}, "values": {"infrared_active_lines": 63, "strongest_line_cm-1": 3237, "its_intensity_km_per_mol": 2146, "total_intensity_km_per_mol": 10041, "highest_polar_longitudinal_frequency_cm-1": 3675, "lines": [{"frequency_cm-1": 35, "symmetry": "Au", "relative_intensity": 2, "raman_active": false, "kinetic_energy": "O 43%, N 31%"}, {"frequency_cm-1": 51, "symmetry": "Ag", "relative_intensity": null, "raman_active": true, "kinetic_energy": "O 42%, C 36%, N 18%"}, {"frequency_cm-1": 59, "symmetry": "Au", "relative_intensity": 0, "raman_active": false, "kinetic_energy": "Cd 40%, N 23%, O 20%"}, {"frequency_cm-1": 63, "symmetry": "Au", "relative_intensity": 0, "raman_active": false, "kinetic_energy": "O 43%, C 22%, N 17%", "motion": "turns C₆H₄O₃N groups"}, {"frequency_cm-1": 68, "symmetry": "Ag", "relative_intensity": null, "raman_active": true, "kinetic_energy": "O 33%, N 31%, C 31%"}, {"frequency_cm-1": 71, "symmetry": "Ag", "relative_intensity": null, "raman_active": true, "kinetic_energy": "O 56%, C 34%"}, {"frequency_cm-1": 76, "symmetry": "Au", "relative_intensity": 0, "raman_active": false, "kinetic_energy": "O 30%, Cd 30%, C 24%"}, {"frequency_cm-1": 85, "symmetry": "Au", "relative_intensity": 0, "raman_active": false, "kinetic_energy": "Cd 34%, O 26%, C 20%"}, {"frequency_cm-1": 88, "symmetry": "Ag", "relative_intensity": null, "raman_active": true, "kinetic_energy": "O 53%, C 23%, N 20%"}, {"frequency_cm-1": 94, "symmetry": "Au", "relative_intensity": 0, "raman_active": false, "kinetic_energy": "Cd 50%, C 24%, O 19%"}, {"frequency_cm-1": 95, "symmetry": "Ag", "relative_intensity": null, "raman_active": true, "kinetic_energy": "N 59%, O 21%, C 16%"}, {"frequency_cm-1": 101, "symmetry": "Au", "relative_intensity": 0, "raman_active": false, "kinetic_energy": "Cd 56%, N 22%"}, {"frequency_cm-1": 103, "symmetry": "Ag", "relative_intensity": null, "raman_active": true, "kinetic_energy": "O 50%, C 27%, N 19%"}, {"frequency_cm-1": 109, "symmetry": "Au", "relative_intensity": 0, "raman_active": false, "kinetic_energy": "O 42%, Cd 41%"}, {"frequency_cm-1": 116, "symmetry": "Au", "relative_intensity": 1, "raman_active": false, "kinetic_energy": "O 36%, Cd 23%, C 22%"}, {"frequency_cm-1": 123, "symmetry": "Ag", "relative_intensity": null, "raman_active": true, "kinetic_energy": "O 52%, N 25%, C 18%"}, {"frequency_cm-1": 125, "symmetry": "Au", "relative_intensity": 1, "raman_active": false, "kinetic_energy": "Cd 35%, O 31%, N 17%"}, {"frequency_cm-1": 137, "symmetry": "Au", "relative_intensity": 0, "raman_active": false, "kinetic_energy": "N 42%, O 26%, C 19%"}, {"frequency_cm-1": 140, "symmetry": "Ag", "relative_intensity": null, "raman_active": true, "kinetic_energy": "N 51%, C 23%, O 22%"}, {"frequency_cm-1": 145, "symmetry": "Au", "relative_intensity": 0, "raman_active": false, "kinetic_energy": "O 31%, N 28%, C 17%"}, {"frequency_cm-1": 150, "symmetry": "Ag", "relative_intensity": null, "raman_active": true, "kinetic_energy": "N 43%, C 36%, O 15%"}, {"frequency_cm-1": 162, "symmetry": "Ag", "relative_intensity": null, "raman_active": true, "kinetic_energy": "N 67%, C 16%"}, {"frequency_cm-1": 165, "symmetry": "Au", "relative_intensity": 1, "raman_active": false, "kinetic_energy": "N 60%"}, {"frequency_cm-1": 171, "symmetry": "Ag", "relative_intensity": null, "raman_active": true, "kinetic_energy": "O 54%, C 23%, N 21%"}, {"frequency_cm-1": 173, "symmetry": "Au", "relative_intensity": 3, "raman_active": false, "kinetic_energy": "O 48%, N 20%, C 16%"}, {"frequency_cm-1": 178, "symmetry": "Ag", "relative_intensity": null, "raman_active": true, "kinetic_energy": "N 65%, O 25%"}, {"frequency_cm-1": 197, "symmetry": "Ag", "relative_intensity": null, "raman_active": true, "kinetic_energy": "O 57%, N 21%"}, {"frequency_cm-1": 197, "symmetry": "Au", "relative_intensity": 1, "raman_active": false, "kinetic_energy": "O 42%, C 20%, N 19%"}, {"frequency_cm-1": 213, "symmetry": "Ag", "relative_intensity": null, "raman_active": true, "kinetic_energy": "O 51%, C 35%", "motion": "bends C₆H₄O₃N groups"}, {"frequency_cm-1": 221, "symmetry": "Au", "relative_intensity": 2, "raman_active": false, "kinetic_energy": "O 36%, C 26%, Cd 21%"}, {"frequency_cm-1": 230, "symmetry": "Au", "relative_intensity": 4, "raman_active": false, "kinetic_energy": "N 55%, Cd 38%"}, {"frequency_cm-1": 252, "symmetry": "Ag", "relative_intensity": null, "raman_active": true, "kinetic_energy": "O 56%, C 25%", "motion": "bends C₆H₄O₃N groups"}, {"frequency_cm-1": 260, "symmetry": "Au", "relative_intensity": 2, "raman_active": false, "kinetic_energy": "O 48%, C 33%", "motion": "bends C₆H₄O₃N groups"}, {"frequency_cm-1": 304, "symmetry": "Au", "relative_intensity": 4, "raman_active": false, "kinetic_energy": "O 42%, H 38%"}, {"frequency_cm-1": 317, "symmetry": "Ag", "relative_intensity": null, "raman_active": true, "kinetic_energy": "O 50%, C 31%"}, {"frequency_cm-1": 342, "symmetry": "Ag", "relative_intensity": null, "raman_active": true, "kinetic_energy": "N 66%, O 18%", "motion": "stretches Cd–N"}, {"frequency_cm-1": 344, "symmetry": "Au", "relative_intensity": 6, "raman_active": false, "kinetic_energy": "N 39%, C 22%, H 17%"}, {"frequency_cm-1": 359, "symmetry": "Au", "relative_intensity": 1, "raman_active": false, "kinetic_energy": "O 32%, N 32%, C 27%"}, {"frequency_cm-1": 359, "symmetry": "Ag", "relative_intensity": null, "raman_active": true, "kinetic_energy": "O 52%, C 25%, N 16%"}, {"frequency_cm-1": 381, "symmetry": "Au", "relative_intensity": 3, "raman_active": false, "kinetic_energy": "H 35%, O 28%, N 26%"}, {"frequency_cm-1": 407, "symmetry": "Ag", "relative_intensity": null, "raman_active": true, "kinetic_energy": "O 66%, C 23%", "motion": "bends C₆H₄O₃N groups"}, {"frequency_cm-1": 413, "symmetry": "Au", "relative_intensity": 1, "raman_active": false, "kinetic_energy": "O 65%, C 22%", "motion": "bends C₆H₄O₃N groups"}, {"frequency_cm-1": 429, "symmetry": "Ag", "relative_intensity": null, "raman_active": true, "kinetic_energy": "C 67%, H 30%", "motion": "bends C₆H₄O₃N groups"}, {"frequency_cm-1": 432, "symmetry": "Au", "relative_intensity": 0, "raman_active": false, "kinetic_energy": "C 67%, H 29%", "motion": "bends C₆H₄O₃N groups"}, {"frequency_cm-1": 471, "symmetry": "Ag", "relative_intensity": null, "raman_active": true, "kinetic_energy": "O 50%, C 26%", "motion": "bends C₆H₄O₃N groups"}, {"frequency_cm-1": 479, "symmetry": "Au", "relative_intensity": 3, "raman_active": false, "kinetic_energy": "O 50%, C 25%", "motion": "bends C₆H₄O₃N groups"}, {"frequency_cm-1": 498, "symmetry": "Ag", "relative_intensity": null, "raman_active": true, "kinetic_energy": "H 80%", "motion": "turns H₂O groups"}, {"frequency_cm-1": 528, "symmetry": "Au", "relative_intensity": 0, "raman_active": false, "kinetic_energy": "C 32%, N 26%, H 23%", "motion": "bends C₆H₄O₃N groups"}, {"frequency_cm-1": 532, "symmetry": "Ag", "relative_intensity": null, "raman_active": true, "kinetic_energy": "C 31%, N 28%, H 26%", "motion": "bends C₆H₄O₃N groups"}, {"frequency_cm-1": 564, "symmetry": "Ag", "relative_intensity": null, "raman_active": true, "kinetic_energy": "O 53%, C 35%", "motion": "bends C₆H₄O₃N groups"}, {"frequency_cm-1": 565, "symmetry": "Au", "relative_intensity": 0, "raman_active": false, "kinetic_energy": "O 53%, C 34%", "motion": "bends C₆H₄O₃N groups"}, {"frequency_cm-1": 626, "symmetry": "Au", "relative_intensity": 0, "raman_active": false, "kinetic_energy": "N 79%, H 20%", "motion": "bends N₃ groups"}, {"frequency_cm-1": 627, "symmetry": "Ag", "relative_intensity": null, "raman_active": true, "kinetic_energy": "N 77%, H 17%", "motion": "bends N₃ groups"}, {"frequency_cm-1": 646, "symmetry": "Ag", "relative_intensity": null, "raman_active": true, "kinetic_energy": "O 31%, C 30%, N 21%", "motion": "bends C₆H₄O₃N groups"}, {"frequency_cm-1": 648, "symmetry": "Au", "relative_intensity": 7, "raman_active": false, "kinetic_energy": "O 43%, C 40%", "motion": "bends C₆H₄O₃N groups"}, {"frequency_cm-1": 654, "symmetry": "Au", "relative_intensity": 3, "raman_active": false, "kinetic_energy": "H 69%, N 20%", "motion": "turns H₂O groups"}, {"frequency_cm-1": 658, "symmetry": "Ag", "relative_intensity": null, "raman_active": true, "kinetic_energy": "H 67%", "motion": "turns H₂O groups"}, {"frequency_cm-1": 670, "symmetry": "Au", "relative_intensity": 0, "raman_active": false, "kinetic_energy": "C 86%", "motion": "bends C₆H₄O₃N groups"}, {"frequency_cm-1": 671, "symmetry": "Ag", "relative_intensity": null, "raman_active": true, "kinetic_energy": "C 82%", "motion": "bends C₆H₄O₃N groups"}, {"frequency_cm-1": 675, "symmetry": "Ag", "relative_intensity": null, "raman_active": true, "kinetic_energy": "N 96%", "motion": "bends N₃ groups"}, {"frequency_cm-1": 677, "symmetry": "Au", "relative_intensity": 0, "raman_active": false, "kinetic_energy": "N 99%", "motion": "bends N₃ groups"}, {"frequency_cm-1": 700, "symmetry": "Au", "relative_intensity": 3, "raman_active": false, "kinetic_energy": "C 57%, H 21%, N 16%", "motion": "bends C₆H₄O₃N groups"}, {"frequency_cm-1": 701, "symmetry": "Ag", "relative_intensity": null, "raman_active": true, "kinetic_energy": "C 54%, H 26%", "motion": "bends C₆H₄O₃N groups"}, {"frequency_cm-1": 714, "symmetry": "Ag", "relative_intensity": null, "raman_active": true, "kinetic_energy": "H 81%", "motion": "turns H₂O groups"}, {"frequency_cm-1": 735, "symmetry": "Au", "relative_intensity": 13, "raman_active": false, "kinetic_energy": "H 92%", "motion": "turns H₂O groups"}, {"frequency_cm-1": 791, "symmetry": "Au", "relative_intensity": 2, "raman_active": false, "kinetic_energy": "C 59%, H 19%", "motion": "bends C₆H₄O₃N groups"}, {"frequency_cm-1": 798, "symmetry": "Ag", "relative_intensity": null, "raman_active": true, "kinetic_energy": "C 63%, H 17%", "motion": "bends C₆H₄O₃N groups"}, {"frequency_cm-1": 817, "symmetry": "Au", "relative_intensity": 1, "raman_active": false, "kinetic_energy": "O 53%, C 38%", "motion": "bends C₆H₄O₃N groups"}, {"frequency_cm-1": 821, "symmetry": "Ag", "relative_intensity": null, "raman_active": true, "kinetic_energy": "O 54%, C 38%", "motion": "bends C₆H₄O₃N groups"}, {"frequency_cm-1": 853, "symmetry": "Au", "relative_intensity": 0, "raman_active": false, "kinetic_energy": "H 76%, C 22%", "motion": "bends C₆H₄O₃N groups"}, {"frequency_cm-1": 854, "symmetry": "Ag", "relative_intensity": null, "raman_active": true, "kinetic_energy": "H 78%, C 21%", "motion": "bends C₆H₄O₃N groups"}, {"frequency_cm-1": 875, "symmetry": "Ag", "relative_intensity": null, "raman_active": true, "kinetic_energy": "C 66%, O 25%", "motion": "stretches C–C symmetrically"}, {"frequency_cm-1": 876, "symmetry": "Au", "relative_intensity": 5, "raman_active": false, "kinetic_energy": "C 67%, O 26%", "motion": "stretches C–C symmetrically"}, {"frequency_cm-1": 885, "symmetry": "Ag", "relative_intensity": null, "raman_active": true, "kinetic_energy": "H 51%, C 38%", "motion": "bends C₆H₄O₃N groups"}, {"frequency_cm-1": 888, "symmetry": "Au", "relative_intensity": 3, "raman_active": false, "kinetic_energy": "H 50%, C 41%", "motion": "bends C₆H₄O₃N groups"}, {"frequency_cm-1": 973, "symmetry": "Au", "relative_intensity": 0, "raman_active": false, "kinetic_energy": "H 73%, C 27%", "motion": "bends C₆H₄O₃N groups"}, {"frequency_cm-1": 979, "symmetry": "Ag", "relative_intensity": null, "raman_active": true, "kinetic_energy": "H 74%, C 26%", "motion": "bends C₆H₄O₃N groups"}, {"frequency_cm-1": 990, "symmetry": "Au", "relative_intensity": 0, "raman_active": false, "kinetic_energy": "H 74%, C 26%", "motion": "bends C₆H₄O₃N groups"}, {"frequency_cm-1": 993, "symmetry": "Ag", "relative_intensity": null, "raman_active": true, "kinetic_energy": "H 73%, C 27%", "motion": "bends C₆H₄O₃N groups"}, {"frequency_cm-1": 1050, "symmetry": "Au", "relative_intensity": 0, "raman_active": false, "kinetic_energy": "C 62%, H 38%", "motion": "bends C₆H₄O₃N groups"}, {"frequency_cm-1": 1055, "symmetry": "Ag", "relative_intensity": null, "raman_active": true, "kinetic_energy": "C 63%, H 37%", "motion": "bends C₆H₄O₃N groups"}, {"frequency_cm-1": 1113, "symmetry": "Ag", "relative_intensity": null, "raman_active": true, "kinetic_energy": "H 77%, C 17%", "motion": "bends C₆H₄O₃N groups"}, {"frequency_cm-1": 1113, "symmetry": "Au", "relative_intensity": 0, "raman_active": false, "kinetic_energy": "H 77%, C 17%", "motion": "bends C₆H₄O₃N groups"}, {"frequency_cm-1": 1159, "symmetry": "Au", "relative_intensity": 6, "raman_active": false, "kinetic_energy": "C 52%, H 33%"}, {"frequency_cm-1": 1161, "symmetry": "Ag", "relative_intensity": null, "raman_active": true, "kinetic_energy": "C 51%, H 39%"}, {"frequency_cm-1": 1195, "symmetry": "Ag", "relative_intensity": null, "raman_active": true, "kinetic_energy": "H 60%, C 29%", "motion": "bends C₆H₄O₃N groups"}, {"frequency_cm-1": 1198, "symmetry": "Au", "relative_intensity": 5, "raman_active": false, "kinetic_energy": "H 64%, C 27%", "motion": "bends C₆H₄O₃N groups"}, {"frequency_cm-1": 1246, "symmetry": "Au", "relative_intensity": 29, "raman_active": false, "kinetic_energy": "N 53%, O 22%", "motion": "stretches N–O"}, {"frequency_cm-1": 1253, "symmetry": "Ag", "relative_intensity": null, "raman_active": true, "kinetic_energy": "N 52%, O 23%, C 16%", "motion": "stretches N–O"}, {"frequency_cm-1": 1303, "symmetry": "Au", "relative_intensity": 0, "raman_active": false, "kinetic_energy": "C 63%, N 18%, H 18%"}, {"frequency_cm-1": 1306, "symmetry": "Ag", "relative_intensity": null, "raman_active": true, "kinetic_energy": "C 59%, H 27%"}, {"frequency_cm-1": 1314, "symmetry": "Au", "relative_intensity": 0, "raman_active": false, "kinetic_energy": "H 59%, C 22%, N 19%", "motion": "bends C₆H₄O₃N groups"}, {"frequency_cm-1": 1317, "symmetry": "Ag", "relative_intensity": null, "raman_active": true, "kinetic_energy": "H 51%, C 25%, N 24%", "motion": "bends C₆H₄O₃N groups"}, {"frequency_cm-1": 1364, "symmetry": "Ag", "relative_intensity": null, "raman_active": true, "kinetic_energy": "N 98%", "motion": "stretches N–N symmetrically"}, {"frequency_cm-1": 1365, "symmetry": "Au", "relative_intensity": 4, "raman_active": false, "kinetic_energy": "N 100%", "motion": "stretches N–N symmetrically"}, {"frequency_cm-1": 1389, "symmetry": "Au", "relative_intensity": 40, "raman_active": false, "kinetic_energy": "C 60%, O 35%", "motion": "stretches C–O symmetrically"}, {"frequency_cm-1": 1392, "symmetry": "Ag", "relative_intensity": null, "raman_active": true, "kinetic_energy": "C 57%, O 35%", "motion": "stretches C–O symmetrically"}, {"frequency_cm-1": 1467, "symmetry": "Au", "relative_intensity": 1, "raman_active": false, "kinetic_energy": "C 66%, H 26%", "motion": "stretches C–C"}, {"frequency_cm-1": 1468, "symmetry": "Ag", "relative_intensity": null, "raman_active": true, "kinetic_energy": "C 67%, H 26%", "motion": "stretches C–C"}, {"frequency_cm-1": 1505, "symmetry": "Au", "relative_intensity": 3, "raman_active": false, "kinetic_energy": "C 54%, H 35%"}, {"frequency_cm-1": 1508, "symmetry": "Ag", "relative_intensity": null, "raman_active": true, "kinetic_energy": "C 53%, H 35%"}, {"frequency_cm-1": 1570, "symmetry": "Au", "relative_intensity": 22, "raman_active": false, "kinetic_energy": "C 71%"}, {"frequency_cm-1": 1574, "symmetry": "Ag", "relative_intensity": null, "raman_active": true, "kinetic_energy": "C 72%, N 15%"}, {"frequency_cm-1": 1606, "symmetry": "Au", "relative_intensity": 28, "raman_active": false, "kinetic_energy": "C 76%, O 16%", "motion": "stretches C–O antisymmetrically"}, {"frequency_cm-1": 1613, "symmetry": "Ag", "relative_intensity": null, "raman_active": true, "kinetic_energy": "C 77%, O 19%", "motion": "stretches C–O antisymmetrically"}, {"frequency_cm-1": 1647, "symmetry": "Au", "relative_intensity": 2, "raman_active": false, "kinetic_energy": "C 86%", "motion": "stretches C–C antisymmetrically"}, {"frequency_cm-1": 1650, "symmetry": "Ag", "relative_intensity": null, "raman_active": true, "kinetic_energy": "C 86%", "motion": "stretches C–C antisymmetrically"}, {"frequency_cm-1": 1667, "symmetry": "Ag", "relative_intensity": null, "raman_active": true, "kinetic_energy": "H 93%", "motion": "bends H₂O groups"}, {"frequency_cm-1": 1674, "symmetry": "Au", "relative_intensity": 4, "raman_active": false, "kinetic_energy": "H 90%", "motion": "bends H₂O groups"}, {"frequency_cm-1": 2135, "symmetry": "Au", "relative_intensity": 90, "raman_active": false, "kinetic_energy": "N 100%", "motion": "stretches N–N antisymmetrically"}, {"frequency_cm-1": 2151, "symmetry": "Ag", "relative_intensity": null, "raman_active": true, "kinetic_energy": "N 100%", "motion": "stretches N–N antisymmetrically"}, {"frequency_cm-1": 3191, "symmetry": "Ag", "relative_intensity": null, "raman_active": true, "kinetic_energy": "H 92%", "motion": "stretches C–H"}, {"frequency_cm-1": 3192, "symmetry": "Au", "relative_intensity": 1, "raman_active": false, "kinetic_energy": "H 92%", "motion": "stretches C–H"}, {"frequency_cm-1": 3209, "symmetry": "Ag", "relative_intensity": null, "raman_active": true, "kinetic_energy": "H 92%", "motion": "stretches C–H"}, {"frequency_cm-1": 3210, "symmetry": "Au", "relative_intensity": 0, "raman_active": false, "kinetic_energy": "H 92%", "motion": "stretches C–H"}, {"frequency_cm-1": 3213, "symmetry": "Ag", "relative_intensity": null, "raman_active": true, "kinetic_energy": "H 91%", "motion": "stretches C–H"}, {"frequency_cm-1": 3213, "symmetry": "Au", "relative_intensity": 2, "raman_active": false, "kinetic_energy": "H 91%", "motion": "stretches C–H"}, {"frequency_cm-1": 3237, "symmetry": "Au", "relative_intensity": 100, "raman_active": false, "kinetic_energy": "H 94%", "motion": "stretches O–H"}, {"frequency_cm-1": 3240, "symmetry": "Ag", "relative_intensity": null, "raman_active": true, "kinetic_energy": "H 93%"}, {"frequency_cm-1": 3252, "symmetry": "Au", "relative_intensity": 19, "raman_active": false, "kinetic_energy": "H 92%", "motion": "stretches C–H"}, {"frequency_cm-1": 3259, "symmetry": "Ag", "relative_intensity": null, "raman_active": true, "kinetic_energy": "H 93%"}, {"frequency_cm-1": 3665, "symmetry": "Ag", "relative_intensity": null, "raman_active": true, "kinetic_energy": "H 94%", "motion": "stretches O–H"}, {"frequency_cm-1": 3668, "symmetry": "Au", "relative_intensity": 29, "raman_active": false, "kinetic_energy": "H 94%", "motion": "stretches O–H"}]}, "ground_state": {"method": "r²SCAN+rVV10", "program": "dft", "energy_above_hull_meV_per_atom": 327, "magnetic_order": "none"}, "notes_on_the_results": {"notes": ["The second strongest line, at 2135 cm⁻¹, is 90% as strong as the strongest, so a small error could make them change places.", "The Born charges, as means over directions and each element's atoms, are 2.61 for Cd, 0.24 for C, −1.39 for O, −0.12 for N and 0.33 for H. A line's dipole needn't follow from the mean Born charges, since their principal values run from 2.07 to 3.52 for Cd, from −0.77 to 2.74 for C, from −3.01 to −0.48 for O, from −2.87 to 4.02 for N and from 0.05 to 1.58 for H.", "The polar mode at 35 cm⁻¹ is so soft that a small error in the forces would move it far.", "The lowest vibration at Γ, at 35 cm⁻¹, is too near zero to tell whether the crystal would distort.", "The remaining notes are on the crystal's structure and ground state.", "The crystal's relaxation moved far from the starting structure."]}, "run_times": {"this_property": ["r²SCAN+rVV10 finite-difference Γ-point phonons with their ground state (42 atoms, 48 k-points): 30 min on 16 vCPUs (Intel Xeon).", "r²SCAN DFPT permittivity and Born charges with their ground state (42 atoms, 48 k-points, further k-points of its own for the field's response): 26 s on 16 vCPUs (AMD EPYC).", "Together these used 8.0 vCPU-hours."]}}